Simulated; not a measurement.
{"formula": "C9H14F6N3P", "space_group": "P-1", "property": "Bader charges", "method": {"name": "r²SCAN+rVV10, with Bader's analysis of the density", "program": "our DFT code", "known_error": "In our tests on over 100 crystals, our DFT code's and VASP's mean charges of an element differed by 0.01 e in the median, and by about 0.3 e at most, in perchlorates, where our DFT code's match a calculation with all the electrons."}, "notes": ["Sites are numbered by element in the order of the structure's list, and are given only where an element's atoms differ by 0.05 e or more.", "A Bader charge is not an oxidation state: in a salt it's usually smaller, and in an alloy it also counts how the atoms share the space.", "Our own script averages the atoms' charges, and gives any maximum of the density on a bond between two like atoms of a non-metal or metalloid to those atoms.", "The remaining notes are on the crystal's structure and ground state.", "In a crystal of molecules, the gap in r²SCAN+rVV10 was typically 35 to 45% narrower than by G₀W₀ in our tests."], "values": {"mean_charges_e": {"C": 0.41, "H": 0.09, "P": 3.99, "N": -1.33, "F": -0.83}, "charges_of_unlike_sites_e": {"C1": 0.1, "C2": 0.97, "C3": 0.04, "C4": 0.35, "C5": 0.4, "C6": 0.41, "C7": 1.08, "C8": 0.29, "C9": 0.01, "H1": 0.04, "H2": 0.07, "H3": 0.1, "H4": 0.1, "H5": 0.1, "H6": 0.16, "H7": 0.1, "H8": 0.16, "H9": 0.09, "H10": 0.1, "H11": 0.07, "H12": 0.07, "H13": 0.08, "H14": 0.08}, "mean_basin_volumes_Å3": {"C": 8.8, "H": 5.7, "P": 2.2, "N": 14.1, "F": 14.6}}, "structure": {"cell": {"a": 8.34, "b": 8.661, "c": 9.305, "alpha": 74.78, "beta": 66.64, "gamma": 77.41}, "sites": [["C", "2i", 0.0921, 0.2022, 0.2786], ["C", "2i", 0.0773, 0.8547, 0.6288], ["C", "2i", 0.1213, 0.2489, 0.1005], ["C", "2i", 0.3043, 0.2986, 0.0032], ["C", "2i", 0.2977, 0.5012, 0.7553], ["C", "2i", 0.3054, 0.4918, 0.6092], ["C", "2i", 0.3494, 0.2424, 0.7408], ["C", "2i", 0.358, 0.262, 0.4691], ["C", "2i", 0.385, 0.0654, 0.7766], ["H", "2i", 0.0236, 0.3497, 0.0797], ["H", "2i", 0.1041, 0.1477, 0.0609], ["H", "2i", 0.0955, 0.3058, 0.3234], ["H", "2i", 0.1929, 0.1053, 0.3014], ["H", "2i", 0.2625, 0.1776, 0.5089], ["H", "2i", 0.2779, 0.6025, 0.8099], ["H", "2i", 0.2866, 0.0117, 0.7628], ["H", "2i", 0.2899, 0.5835, 0.5103], ["H", "2i", 0.324, 0.4021, 0.0374], ["H", "2i", 0.3358, 0.3601, 0.376], ["H", "2i", 0.382, 0.0216, 0.8981], ["H", "2i", 0.4081, 0.2009, 0.016], ["H", "2i", 0.491, 0.1991, 0.4253], ["H", "2i", 0.5148, 0.0271, 0.6934], ["P", "2i", 0.1751, 0.7282, 0.1748], ["N", "2i", 0.2145, 0.8966, 0.5576], ["N", "2i", 0.325, 0.3454, 0.835], ["N", "2i", 0.3378, 0.3307, 0.6029], ["F", "2i", 0.0256, 0.8707, 0.1437], ["F", "2i", 0.0654, 0.5955, 0.1746], ["F", "2i", 0.0743, 0.7118, 0.3653], ["F", "2i", 0.2784, 0.7418, 0.9837], ["F", "2i", 0.2876, 0.8602, 0.1733], ["F", "2i", 0.3271, 0.5851, 0.2052]], "relaxed_in": "r²SCAN+rVV10", "starting_structure": "a measured one from the Crystallography Open Database"}, "ground_state": {"method": "r²SCAN+rVV10", "program": "our DFT code", "energy_above_hull_meV_per_atom": 149, "magnetic_order": "none"}, "notes_on_the_results": {"notes": ["The remaining notes are on the crystal's structure and ground state.", "Its volume ends 9% smaller than in the measured structure from which it began. The calculation leaves out thermal and zero-point expansion."]}, "run_times": {"this_property": ["Our DFT code, r²SCAN+rVV10 single point with Bader charges (66 atoms, 80 k-points): 78 s on 16 vCPUs (Intel Xeon)."]}}